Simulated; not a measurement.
{"formula": "Ba2PN3", "space_group": "P-1", "property": "electric field gradients and quadrupole couplings", "method": {"name": "r²SCAN", "program": "dft", "known_error": "In our tests on 74 crystals, 83 quadrupole couplings of various elements lay typically 10% from the measured ones, and within 25% four times in five, though small ones can be far off."}, "notes": ["The gradients are for atoms at rest. Vzz is the tensor's principal value of largest size. A coupling is the size of eQVzz/h, for the isotope's tabulated quadrupole moment Q (Stone, IAEA, INDC(NDS)-0833, 2021). A site's number counts its element's sites in the structure's order.", "The remaining notes are on the crystal's structure and ground state.", "The gap in r²SCAN is typically 20 to 30% too narrow, by our tests."], "caution": "Some of these results are doubtful; see the notes after them.", "values": {"sites": {"Ba1": {"Vzz_1e21_V_per_m2": -13.6, "asymmetry": 0.91, "isotope": "137Ba", "quadrupole_coupling_size_MHz": 77.9, "highest_NQR_line_MHz": 44.0}, "Ba2": {"Vzz_1e21_V_per_m2": -7.89, "asymmetry": 0.41, "isotope": "137Ba", "quadrupole_coupling_size_MHz": 45.0, "highest_NQR_line_MHz": 23.1}, "P": {"Vzz_1e21_V_per_m2": -4.52, "asymmetry": 0.89}, "N1": {"Vzz_1e21_V_per_m2": -2.69, "asymmetry": 0.91, "Vzz_axis": "at 88° to its shortest bond (to P)", "isotope": "14N", "quadrupole_coupling_size_MHz": 1.33, "highest_NQR_line_MHz": 1.3}, "N2": {"Vzz_1e21_V_per_m2": 4.4, "asymmetry": 0.51, "Vzz_axis": "at 46° to its shortest bond (to P)", "isotope": "14N", "quadrupole_coupling_size_MHz": 2.18, "highest_NQR_line_MHz": 1.91}, "N3": {"Vzz_1e21_V_per_m2": -2.97, "asymmetry": 0.91, "Vzz_axis": "at 85° to its shortest bond (to P)", "isotope": "14N", "quadrupole_coupling_size_MHz": 1.47, "highest_NQR_line_MHz": 1.44}}}, "structure": {"cell": {"a": 5.942, "b": 6.208, "c": 6.973, "alpha": 72.72, "beta": 66.41, "gamma": 62.31}, "sites": [["Ba", "2i", 0.0752, 0.1921, 0.1602], ["Ba", "2i", 0.3289, 0.5605, 0.3028], ["P", "2i", 0.3744, 0.0552, 0.6797], ["N", "2i", 0.1817, 0.3365, 0.7266], ["N", "2i", 0.3166, 0.9616, 0.4979], ["N", "2i", 0.3914, 0.8489, 0.887]], "relaxed_in": "r²SCAN", "starting_structure": "a guess, made by putting other elements into another crystal's structure, and relaxing or resizing it with learned potentials"}, "ground_state": {"method": "r²SCAN", "program": "dft", "energy_above_hull_meV_per_atom": 0, "magnetic_order": "none"}, "notes_on_the_results": {"notes": ["By Löwdin's projections, N1's p orbital along the axis of Vzz holds 1.53 electrons, and the two across it 1.41 each on average; N2's p orbital along the axis of Vzz holds 1.30 electrons, and the two across it 1.53 each on average; N3's p orbital along the axis of Vzz holds 1.53 electrons, and the two across it 1.41 each on average. These counts move charge from anions to cations, so they compare only between sites with like neighbours, and to about 0.03 electron. In our tests such counts followed large changes of a gradient, but not always those of about 10%.", "Where the asymmetry is near 1, Vzz's sign and axis say little."]}, "run_times": {"this_property": ["r²SCAN single point with electric field gradients (12 atoms, 210 k-points): 8 s on 16 vCPUs (AMD EPYC).", "r²SCAN single point (12 atoms, 210 k-points): 9 s on 16 vCPUs (AMD EPYC).", "Together these used 4.5 vCPU-minutes."]}}